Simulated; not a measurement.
{"formula": "Ti3Cr3Si5", "space_group": "C2/m", "property": "Bader charges", "method": {"name": "r²SCAN, with Bader's analysis of the density", "program": "our DFT code", "known_error": "In our tests on over 100 crystals, our DFT code's and VASP's mean charges of an element differed by 0.01 e in the median, and by about 0.3 e at most, in perchlorates, where our DFT code's match a calculation with all the electrons."}, "notes": ["Sites are numbered by element in the order of the structure's list, and are given only where an element's atoms differ by 0.05 e or more.", "A Bader charge is not an oxidation state: in a salt it's usually smaller, and in an alloy it also counts how the atoms share the space.", "Our own script averages the atoms' charges, and gives any maximum of the density on a bond between two like atoms of a non-metal or metalloid to those atoms.", "Electrons between the atoms, as in an electride, count as an atom's unless the density has a maximum there.", "The remaining notes are on the crystal's structure and ground state.", "r²SCAN puts the magnetic metals Cr, Fe and Co too low in energy beside many of their compounds, so one that has been made can seem unstable, most of all where that element is among its competing phases.", "r²SCAN can give a metal moments that are too large, or that the real one lacks, and can choose the wrong order."], "caution": "The crystal's structure or ground state is in some doubt; see the notes after the results.", "structure": {"cell": {"a": 17.57, "b": 4.836, "c": 7.559, "beta": 115.09}, "sites": [["Ti", "4i", 0.0661, 0, 0.8117], ["Ti", "4i", 0.1413, 0, 0.249], ["Ti", "4i", 0.3577, 0, 0.9741], ["Cr", "4i", 0.4382, 0, 0.6836], ["Cr", "8j", 0.1908, 0.2472, 0.6898], ["Si", "4g", 0, 0.2564, 0], ["Si", "4i", 0.0662, 0, 0.477], ["Si", "4i", 0.2177, 0, 0.0127], ["Si", "4i", 0.2884, 0, 0.5828], ["Si", "4i", 0.4355, 0, 0.3564]], "relaxed_in": "r²SCAN", "starting_structure": "a calculated one from the Alexandria database"}, "values": {"mean_charges_e": {"Ti": 1.25, "Cr": 0.4, "Si": -0.99}, "charges_of_unlike_sites_e": {"Ti1": 1.17, "Ti2": 1.32, "Ti3": 1.27, "Si1": -1.18, "Si2": -0.79, "Si3": -1.19, "Si4": -1.07, "Si5": -0.73}, "mean_basin_volumes_Å3": {"Ti": 10.0, "Cr": 11.0, "Si": 16.5}}, "ground_state": {"method": "r²SCAN", "program": "our DFT code", "energy_above_hull_meV_per_atom": 19, "magnetic_order": "antiferromagnetic", "kind_of_order_is_decided_in_this_method": false}, "notes_on_the_results": {"notes": ["The remaining notes are on the crystal's structure and ground state.", "The magnetic order is undecided, since the lowest states are too close to rank with confidence.", "In its magnetic order, a distortion shifts atoms by up to 0.01 Å, which is averaged out in the structure that is given."]}, "run_times": {"this_property": ["Our DFT code, r²SCAN single point with Bader charges (22 atoms, 330 k-points, spin-polarised): 8.1 min on 16 vCPUs (AMD EPYC)."]}}